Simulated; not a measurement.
{"material": "amorphous SiO₂/largely crystalline HfO₂ with an oxide layer of 50% Rb and 50% Tb", "family": "dipole layers between amorphous silica and largely crystalline hafnia", "design": {"dopant": "Rb", "codopant": "Tb", "share": 50}, "added_cations_1e14_per_cm2": {"Rb": 3.63, "Tb": 3.63}, "method": "Learned potentials made this structure. NEP89 quenched the two films, and PET-MAD relaxed them, and then, with every mass set to 25 u, melted the middle of the stack at 5000 K, held it at 3200 K for 4.5 ps, cooled it to 1400 K in 9 ps and then to 100 K, and relaxed it. r²SCAN in our DFT code at 500 eV (PAW, Γ point, dipole correction) then relaxed it for up to 12 steps, towards 0.12 eV/Å. Atoms tagged 0 stayed where the potentials put them, and those tagged 2 moved as one body. The undoped stacks' and crystalline oxides' values were calculated beforehand in our DFT code, with the same PAW files. A threshold shift is the vacuum step of a blank, which is the same stack with a layer of HfO₂, less this stack's. The learned potential is poor for open 4f shells, so it melted Y in place of Tb, and only the DFT relaxation tells the two apart. There Tb is trivalent, with its 4f electrons held in the core, so their levels are left out of the gap.", "check_against_measurements": "This method missed its check: for six elements, differences between mean shifts were 0.32 V off, where 0.25 was allowed and predicting no change gives 0.44. That supports a large change's direction, and not its size. The other quantities are unchecked. No measured shift was compared for Rb. No measured shift was compared for Tb.", "limits": "There is no silicon channel, gate metal or fixed charge, and the layer was put at the interface by hand. The potentials have no explicit long-range electrostatics. PET-MAD's energies favour large dipoles more than r²SCAN's do, so it probably exaggerates differences between layers. The slab's free faces can set its gap. The melt's height is fixed by an assumed volume for each oxide, which the added thickness mostly repeats.", "note": "This is one small glass. Its step scatters from glass to glass by 0.6 to 1.2 V, depending on the layer, so only the mean of many is a prediction. A state's shares are as our DFT code divides it among the atoms, and another division would give other shares.", "caution": "Some of these results are doubtful; see the notes after them.", "zero_of_the_shifts": "The blank only adds HfO₂ to HfO₂, which should shift nothing, yet its vacuum step lies 0.26 ± 0.05 V from that of the stack with no layer, for an unknown cause. So the zero of these shifts is unsure by about that much, and those from the blank were mostly more negative than the measured ones.", "threshold_shift_of_all_cells_V": {"mean": -1.155, "standard_error": 0.095, "cells": 125, "mean_from_the_stack_with_no_layer": -0.887}, "r2SCAN": {"vacuum_step_hafnia_less_silica_eV": 0.119, "slab_gap_eV": 3.892, "highest_filled_state_shares": {"O": 0.94, "Si": 0.0, "Hf": 0.04, "Tb": 0.01, "Rb": 0.01}, "lowest_empty_state_shares": {"O": 0.68, "Si": 0.23, "Hf": 0.01, "Tb": 0.04, "Rb": 0.04}, "threshold_shift_V": -0.915, "largest_force_left_eV_per_angstrom": 0.196, "dopants": {"Rb": {"effective_coordination_number": 6.44, "oxygen_bond_angstrom": 2.998, "share_of_its_oxygens_on_Si": 0.5, "share_of_its_oxygens_on_Hf": 0.5}, "Tb": {"effective_coordination_number": 4.56, "oxygen_bond_angstrom": 2.238, "share_of_its_oxygens_on_Si": 0.44, "share_of_its_oxygens_on_Hf": 0.56}}, "Si_O_Si_bridges": 46, "oxygens_on_one_Si": 5, "O_O_bonds": 0}, "structure_from_the_learned_potentials": {"cell_angstrom": [10.5, 10.5, 29.0], "elements": "O Si O O Si O O O Si O O O Si Si O O Si O O Si Si Si O O O O O O O Si Si O O Si O Si Si O Si O O O O O O O Si O O Si O Si O Si O Si O O O Si O O O Si O O Si Si O O O O O O Hf O O Hf O Hf O Hf O O Hf O O O O O O Hf O O Hf Hf O O Hf O Hf O O O O O O Hf Hf Hf O Hf O Hf Hf O Hf O O O O Hf O O O Hf Hf O O Hf O O O Hf O O Hf O O O Hf O O O O O O Tb Rb Tb Rb Tb Rb O O O O Tb Rb O", "tags": "1110100111100111100000000110110111001101000010001111101001101001000010112221222212112121221121211111221121111122211211221122122112221211122212211111111111111111", "positions_angstrom": [[0.63, 8.683, 12.2], [9.678, 9.389, 11.959], [5.925, 6.095, 9.054], [5.727, 4.44, 7.189], [4.752, 8.679, 11.261], [9.86, 3.636, 5.789], [4.069, 10.345, 7.527], [7.678, 7.612, 10.319], [1.876, 2.38, 13.469], [6.959, 3.89, 9.608], [7.61, 6.066, 12.761], [3.89, 1.062, 5.185], [5.192, 7.603, 5.973], [5.872, 1.173, 10.741], [0.75, 4.763, 9.843], [3.221, 5.774, 9.064], [1.587, 6.007, 9.178], [2.062, 2.992, 5.538], [9.553, 6.292, 5.947], [6.739, 4.906, 8.346], [4.602, 10.347, 5.982], [10.162, 10.208, 6.415], [0.714, 2.523, 7.725], [4.682, 3.587, 5.101], [3.867, 2.398, 7.444], [8.471, 8.493, 12.614], [2.48, 3.378, 10.868], [0.279, 1.008, 5.617], [8.804, 2.145, 8.826], [8.481, 8.607, 9.286], [3.622, 2.554, 5.824], [1.498, 7.247, 10.235], [2.585, 1.307, 12.421], [7.426, 7.43, 11.95], [6.201, 0.14, 6.15], [4.479, 6.776, 8.817], [1.823, 7.647, 11.792], [0.532, 1.887, 10.172], [4.22, 1.172, 8.469], [4.819, 2.218, 11.421], [7.399, 4.626, 5.213], [4.439, 8.884, 5.275], [8.222, 4.952, 7.66], [5.248, 6.187, 5.178], [5.702, 1.286, 9.13], [1.017, 6.368, 7.654], [5.783, 4.693, 5.596], [9.318, 7.638, 8.282], [1.906, 6.447, 12.838], [0.764, 3.426, 10.822], [3.203, 1.061, 9.735], [3.224, 1.974, 11.086], [9.67, 0.253, 12.755], [8.778, 4.847, 6.113], [5.455, 10.179, 11.23], [7.301, 9.563, 6.652], [8.658, 9.953, 5.874], [0.672, 3.155, 12.538], [3.253, 8.557, 11.903], [10.303, 7.266, 7.038], [7.377, 1.779, 11.099], [10.142, 0.188, 7.969], [4.367, 7.405, 7.343], [8.14, 2.905, 10.067], [7.586, 9.566, 8.255], [0.325, 8.695, 6.384], [10.347, 1.604, 8.736], [0.586, 2.57, 6.11], [9.31, 3.521, 11.008], [6.732, 8.081, 6.25], [9.359, 9.517, 10.334], [4.537, 8.065, 9.794], [8.732, 9.502, 21.885], [5.233, 6.779, 22.084], [1.734, 8.253, 23.47], [3.492, 8.505, 20.157], [3.475, 1.857, 23.894], [10.479, 0.416, 22.364], [5.226, 4.249, 21.887], [10.48, 5.665, 22.371], [8.875, 6.263, 18.276], [5.235, 8.252, 23.474], [3.385, 5.975, 20.219], [3.39, 0.351, 16.462], [6.981, 0.415, 22.371], [5.308, 0.573, 18.395], [6.978, 1.854, 23.899], [7.007, 8.732, 16.57], [10.483, 9.548, 23.837], [1.731, 6.778, 22.082], [0.025, 6.736, 20.314], [8.578, 1.959, 19.36], [1.729, 1.529, 22.078], [9.034, 3.715, 18.303], [8.727, 3.001, 23.475], [1.824, 7.453, 19.693], [8.921, 9.064, 18.842], [3.715, 3.212, 19.784], [7.041, 9.729, 18.242], [8.245, 3.352, 14.386], [1.727, 3.0, 23.471], [6.986, 9.548, 23.847], [1.127, 3.816, 16.402], [7.064, 0.857, 20.3], [3.482, 7.109, 23.894], [5.166, 5.826, 18.316], [3.399, 0.738, 20.224], [5.27, 1.861, 19.876], [2.39, 2.134, 16.423], [3.296, 4.703, 18.519], [10.479, 1.854, 23.895], [3.48, 5.665, 22.369], [8.732, 6.779, 22.083], [3.346, 10.053, 18.376], [1.767, 2.229, 19.958], [8.73, 1.532, 22.082], [0.098, 4.984, 17.659], [1.822, 6.175, 18.041], [3.485, 9.551, 23.845], [10.484, 7.106, 23.898], [3.768, 3.46, 17.0], [8.657, 7.483, 19.896], [5.238, 9.499, 21.889], [5.231, 1.528, 22.085], [7.05, 5.952, 20.195], [8.734, 8.252, 23.472], [6.98, 5.664, 22.372], [1.33, 3.948, 19.055], [3.666, 6.6, 15.368], [3.48, 0.415, 22.368], [6.97, 4.297, 23.848], [1.737, 9.5, 21.884], [6.654, 3.148, 19.099], [5.227, 3.003, 23.473], [6.737, 8.432, 19.828], [10.396, 1.454, 20.183], [5.063, 7.362, 19.802], [8.721, 4.251, 21.89], [6.984, 7.105, 23.899], [1.727, 4.25, 21.888], [7.273, 4.965, 18.391], [10.472, 4.297, 23.844], [3.476, 4.3, 23.845], [4.743, 8.482, 18.021], [1.271, 1.539, 14.691], [6.96, 5.396, 16.398], [8.184, 0.904, 17.814], [1.984, 5.45, 14.877], [10.015, 9.044, 16.464], [5.426, 7.13, 16.439], [4.778, 5.002, 12.4], [9.114, 2.254, 12.899], [2.496, 9.369, 14.472], [10.312, 5.908, 15.746], [1.866, 1.354, 18.184], [1.683, 8.927, 18.374], [2.854, 3.499, 14.078], [8.401, 5.393, 14.762], [6.199, 2.143, 16.07], [5.814, 7.812, 12.14]]}, "structure_after_r2SCAN": {"cell_angstrom": [10.5, 10.5, 29.0], "elements": "O Si O O Si O O O Si O O O Si Si O O Si O O Si Si Si O O O O O O O Si Si O O Si O Si Si O Si O O O O O O O Si O O Si O Si O Si O Si O O O Si O O O Si O O Si Si O O O O O O Hf O O Hf O Hf O Hf O O Hf O O O O O O Hf O O Hf Hf O O Hf O Hf O O O O O O Hf Hf Hf O Hf O Hf Hf O Hf O O O O Hf O O O Hf Hf O O Hf O O O Hf O O Hf O O O Hf O O O O O O Tb Rb Tb Rb Tb Rb O O O O Tb Rb O", "tags": "1110100111100111100000000110110111001101000010001111101001101001000010112221222212112121221121211111221121111122211211221122122112221211122212211111111111111111", "positions_angstrom": [[0.576, 8.782, 12.18], [9.592, 9.431, 11.956], [5.914, 6.084, 9.051], [5.727, 4.44, 7.189], [4.689, 8.766, 11.234], [9.86, 3.636, 5.789], [4.069, 10.345, 7.527], [7.584, 7.681, 10.242], [1.806, 2.708, 13.31], [6.964, 3.883, 9.592], [7.46, 6.047, 12.519], [3.89, 1.062, 5.185], [5.192, 7.603, 5.973], [5.843, 1.236, 10.726], [0.671, 4.881, 9.783], [3.203, 5.81, 9.09], [1.576, 6.092, 9.176], [2.062, 2.992, 5.538], [9.553, 6.292, 5.947], [6.739, 4.906, 8.346], [4.602, 10.347, 5.982], [10.162, 10.208, 6.415], [0.714, 2.523, 7.725], [4.682, 3.587, 5.101], [3.867, 2.398, 7.444], [8.437, 8.435, 12.572], [2.453, 3.454, 10.668], [0.279, 1.008, 5.617], [8.802, 2.135, 8.836], [8.478, 8.627, 9.269], [3.622, 2.554, 5.824], [1.466, 7.392, 10.145], [2.505, 1.535, 12.386], [7.331, 7.475, 11.849], [6.201, 0.14, 6.15], [4.479, 6.776, 8.817], [1.78, 7.785, 11.711], [0.534, 1.924, 10.159], [4.22, 1.172, 8.469], [4.772, 2.297, 11.361], [7.399, 4.626, 5.213], [4.439, 8.884, 5.275], [8.222, 4.952, 7.66], [5.248, 6.187, 5.178], [5.697, 1.312, 9.106], [1.017, 6.368, 7.654], [5.783, 4.693, 5.596], [9.318, 7.638, 8.282], [1.9, 6.518, 12.654], [0.705, 3.527, 10.7], [3.185, 1.063, 9.718], [3.18, 2.07, 11.001], [9.489, 0.286, 12.754], [8.778, 4.847, 6.113], [5.386, 10.254, 11.2], [7.301, 9.563, 6.652], [8.658, 9.953, 5.874], [0.703, 3.522, 12.378], [3.176, 8.725, 11.829], [10.303, 7.266, 7.038], [7.339, 1.784, 11.087], [10.142, 0.188, 7.969], [4.367, 7.405, 7.343], [8.126, 2.882, 10.094], [7.586, 9.566, 8.255], [0.325, 8.695, 6.384], [10.347, 1.604, 8.736], [0.586, 2.57, 6.11], [9.309, 3.514, 10.994], [6.732, 8.081, 6.25], [9.33, 9.535, 10.324], [4.529, 8.066, 9.794], [8.52, 10.425, 21.482], [5.021, 7.702, 21.681], [1.522, 9.176, 23.067], [3.266, 9.416, 19.724], [3.263, 2.78, 23.491], [10.268, 1.34, 21.961], [5.014, 5.172, 21.485], [10.268, 6.588, 21.968], [8.645, 7.11, 17.858], [5.023, 9.175, 23.072], [3.179, 6.893, 19.806], [3.161, 1.207, 16.08], [6.769, 1.338, 21.968], [5.092, 1.378, 18.001], [6.767, 2.778, 23.496], [6.784, 9.656, 16.153], [10.271, 10.471, 23.434], [1.519, 7.701, 21.679], [-0.174, 7.585, 19.858], [8.374, 2.812, 19.002], [1.518, 2.452, 21.675], [8.814, 4.578, 18.031], [8.515, 3.924, 23.072], [1.62, 8.308, 19.236], [8.74, 9.9, 18.395], [3.549, 4.043, 19.329], [6.891, 10.629, 17.829], [8.149, 3.624, 14.28], [1.515, 3.924, 23.068], [6.774, 10.471, 23.444], [0.574, 4.354, 16.09], [6.863, 1.688, 19.892], [3.27, 8.032, 23.491], [5.001, 6.641, 17.92], [3.208, 1.606, 19.848], [5.068, 2.668, 19.49], [2.033, 2.897, 16.105], [3.132, 5.587, 18.172], [10.267, 2.777, 23.492], [3.269, 6.589, 21.966], [8.52, 7.702, 21.68], [3.125, 10.883, 18.003], [1.573, 3.089, 19.596], [8.518, 2.455, 21.679], [-0.13, 5.786, 17.36], [1.648, 6.971, 17.576], [3.273, 10.474, 23.442], [10.272, 8.029, 23.495], [3.236, 4.508, 16.472], [8.441, 8.343, 19.478], [5.026, 10.422, 21.486], [5.019, 2.451, 21.682], [6.836, 6.846, 19.796], [8.522, 9.175, 23.069], [6.768, 6.587, 21.969], [1.161, 4.805, 18.689], [3.557, 7.359, 15.006], [3.268, 1.338, 21.965], [6.758, 5.22, 23.446], [1.525, 10.423, 21.481], [6.422, 3.978, 18.715], [5.015, 3.926, 23.07], [6.529, 9.319, 19.385], [10.2, 2.325, 19.804], [4.853, 8.26, 19.368], [8.509, 5.174, 21.488], [6.773, 8.028, 23.496], [1.515, 5.173, 21.485], [7.053, 5.783, 18.04], [10.261, 5.22, 23.442], [3.264, 5.223, 23.443], [4.47, 9.24, 17.573], [0.835, 2.046, 14.425], [6.812, 6.078, 16.01], [7.994, 1.809, 17.424], [1.96, 5.971, 14.829], [9.668, 9.516, 15.93], [5.336, 7.913, 16.015], [4.646, 5.146, 12.226], [9.33, 2.398, 13.122], [2.302, 9.842, 14.389], [10.225, 6.615, 15.43], [1.668, 2.111, 17.89], [1.477, 9.725, 17.883], [2.774, 3.742, 14.034], [8.362, 5.697, 14.518], [5.767, 2.864, 15.648], [5.756, 7.926, 12.13]]}, "notes_on_the_results": {"known_limit": "Where our DFT code holds a lanthanide's 4f shell in the core, it uses pslibrary's PAW files with an added f projector. That projector was set by agreement with VASP, so a repeat in VASP isn't wholly independent. "}, "run_times": ["melt and quench of 2 cells with the learned potential PET-MAD, 64 runs (160 atoms): 2,003 to 4,885 s each on 4 vCPUs (AMD EPYC, Intel Xeon).", "r²SCAN relaxation in our DFT code, 125 runs (160 atoms): 117 to 984 s each on 16 vCPUs (AMD EPYC, Intel Xeon).", "HSE06 single point in our DFT code, 4 runs (160 atoms): 508 to 634 s each on 16 vCPUs (AMD EPYC)."]}